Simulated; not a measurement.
{"formula": "MgBi2", "space_group": "Cmcm", "property": "optical response and colour of a metal", "method": {"name": "r²SCAN+rVV10", "program": "dft", "known_error": "In our tests on 21 metals, its reflectance near 633 nm missed the measured one by 4 percentage points in the median, but by 19 to 28 in copper, TiN and AuAl₂, and in an earlier test by 38 in VN."}, "notes": ["The spectrum is that of independent particles, without local fields or spin–orbit coupling. The free electrons' damping isn't calculated, but taken as 0.1 eV. The transitions between bands are smeared by 0.1 eV, and their lifetimes, which would smooth peaks and dips, are left out.", "A reflectance is a flat surface's at normal incidence, and the colour is that of its mirror reflection in daylight. They and ε are means over polarisations. The film is free-standing and has that mean ε, and the sunlight is AM1.5G. The sphere is far smaller than the wavelength, and a value for a range is a mean over photon energy.", "Local fields would change ε most for light polarised perpendicular to its layers.", "The lowest plasmon is taken as the first energy at which ε₁ rises through zero with an ε₂ under 2, or under 5 if that zero is sharp. The strongest peak of energy loss can lie far higher. Over 8 eV ε₁ often grazes zero, so the plasmon can be many eV wide, and another zero could have counted. Its energy hasn't been tested against measurement."], "caution": "The crystal's structure or ground state is in some doubt; see the notes after the results.", "values": {"unscreened_plasma_energy_of_free_electrons_eV": 5.97, "least_unscreened_plasma_energy_over_polarisations_eV": 3.76, "polarisation_of_plasmon_and_onset": "along c", "lowest_plasmon_eV": 14.59, "interband_onset_eV": null, "reflectance_percent": {"450 nm": 59, "550 nm": 58, "633 nm": 63, "650 nm": 64}, "permittivity_at_633_nm": {"ε1": -6.8, "ε2": 17}, "interband_ε2": {"0.5 eV": 16, "0.75 eV": 23, "1 eV": 32, "1.25 eV": 37, "1.5 eV": 25, "2 eV": 16, "3 eV": 17, "5 eV": 7.3}, "plasmonic_quality_−ε1/ε2_at_633_nm": 0.39, "colour_CIELAB": {"L*": 81, "a*": 2, "b*": 0, "C*": 2}, "sunlight_absorbed_by_an_opaque_piece_percent": 34, "daylight_through_a_10_nm_film_percent": 26, "width_of_hyperbolic_range_eV": 0.0, "absorption_of_a_small_sphere_in_water_um2_per_um3": {"400 to 700 nm": 15, "700 to 1350 nm": 3.8}, "mean_interband_ε2_from_800_to_2500_nm": 28}, "structure": {"cell": {"a": 11.926, "b": 5.429, "c": 5.415}, "sites": [["Mg", "4c", 0, 0.1969, 0.25], ["Bi", "8g", 0.1306, 0.7016, 0.25]], "relaxed_in": "r²SCAN+rVV10", "starting_structure": "a calculated one from the Alexandria database"}, "ground_state": {"method": "r²SCAN+rVV10", "program": "dft", "energy_above_hull_meV_per_atom": 133, "magnetic_order": "none"}, "notes_on_the_results": {"notes": ["The free electrons' plasma energy is 5.97 eV (3.8 along a, 6.5 along b and 7.1 along c). The plasmon is given for light polarised along c, where the crystal conducts best. With the transitions between bands, the lowest plasmon lies at 14.59 eV, where that polarisation's ε₁ rises through zero and ε₂, with the free electrons' part, is 0.25.", "Up to 8 eV, the mean ε₂ of the transitions between bands has a local peak of 39 at 1.2 eV. For light polarised along c, the ε₂ of the transitions between bands is already over 1 at 0.3 eV, the lowest energy that is looked at, so no onset is given. A clear window, in which it stays under 1 just above the plasmon, is looked for only where the plasmon lies under 5 eV.", "At 633 nm, by axis, ε is 4.8 + 22i along a, −11 + 16i along b and −15 + 15i along c. Depending on the polarisation, it reflects 52% along a, 66% along b and 72% along c, a contrast of 20 points.", "The absorption of a small sphere of it in water has no strong, clear peak between 0.5 and 5 eV, but rises to 71 μm² per μm³ by 5 eV. The sphere's plasmon needs ε₁ near −3.5 and a small ε₂.", "From 0.58 eV to 2.92 eV, ε₁ is negative for one polarisation and positive for another. But to count as hyperbolic it has to be larger in size than ε₂ in both, and no such range is 0.05 eV wide. Within that stretch it comes nearest at 0.88 eV, where ε is 20 + 22i along a, −34 + 37i along b and −25 + 37i along c.", "The remaining notes are on the crystal's structure and ground state.", "Another structure of this formula, one from the Materials Project in space group C2/m, lies 23 meV per atom below the crystal."]}, "run_times": {"this_property": ["r²SCAN+rVV10 single point with independent-particle optics (6 atoms, 320 k-points, 160-point k-mesh for the optics, 90 bands, k·p interpolation between the k-points): 2.4 min on 4 vCPUs (Intel Xeon)."]}}